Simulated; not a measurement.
{"formula": "Ca4Ir6O19", "space_group": "I23", "property": "lattice thermal conductivity", "of": {"temperature_K": 300}, "method": {"name": "harmonic phonons by finite displacements in r²SCAN", "program": "Our DFT code for the forces and phonopy 4.13 for the interpolation, with our own scripts for the force constants and sums", "known_error": "In our tests of r²SCAN, 11 of 136 crystals with a measured structure had an imaginary mode, and in 7 crystals whose lowest mode was at 20i to 73i cm⁻¹, VASP's lay within 9 cm⁻¹ of it."}, "notes": ["The electrons are smeared by 0.15 eV, which weakens any anomaly that comes from the Fermi surface.", "The k-points can move a metal's low modes far: in our tests a denser mesh raised one by half in one metal, and made a large imaginary one real in another.", "The spectrum is that of this magnetic state, and weak moments that the real metal lacks could hide an instability.", "The values leave out spin–orbit coupling.", "The remaining notes are on the crystal's structure and ground state.", "Without a U, r²SCAN can turn an insulating oxide or halide with moments into a metal.", "The magnetic orders were compared without spin–orbit coupling, which is strong on Ir, and can change which is lowest.", "r²SCAN can give a metal moments that are too large, or that the real one lacks, and can choose the wrong order."], "caution": "The crystal's structure or ground state is in some doubt; see the notes after the results.", "values": {"conductivity_W_per_m_K": null}, "structure": {"cell": {"a": 9.075}, "sites": [["Ca", "8c", 0.1429, 0.1429, 0.1429], ["Ir", "12e", 0.1645, 0.5, 0], ["O", "2a", 0, 0, 0], ["O", "12d", 0.3574, 0, 0], ["O", "24f", 0.0052, 0.2862, 0.3263]], "relaxed_in": "r²SCAN", "starting_structure": "a calculated one from the Alexandria database"}, "ground_state": {"method": "r²SCAN", "program": "our DFT code", "energy_above_hull_meV_per_atom": 36, "magnetic_order": "antiferromagnetic"}, "notes_on_the_results": {"notes": ["No conductivity was calculated, since the Boltzmann equation needs every phonon to be real.", "There are imaginary modes at 1 of the 3 wavevectors that were calculated. The lowest calculated mode is 11i cm⁻¹ at H. It has 57% of its kinetic energy on Ir, 26% on Ca and 18% on O. Ca moves furthest. So in r²SCAN the crystal would distort at 0 K, but that functional can invent such a mode in a magnetic metal. In our test it gave a stable ferromagnet (hcp Co) a mode of about 250i cm⁻¹ in two codes, where PBEsol has a real one at 266 cm⁻¹.", "The remaining notes are on the crystal's structure and ground state.", "Spin–orbit coupling takes the ground state's density of states at the Fermi level from 0.19 to 0.33 per eV per atom.", "By the formula's charges, its Ir has four 5d electrons, and in an octahedron spin–orbit coupling usually leaves such an ion with no moment (J = 0). So the real crystal may well have no moments on Ir, and no order of them. In our tests K₂OsBr₆ and Ba₂YIrO₆ kept their moments even with the coupling, though both are really non-magnetic (Warzanowski et al., doi:10.1103/PhysRevB.108.125120, 2023; and Hammerath et al., arXiv:1707.06027, 2017).", "Spin–orbit coupling takes the ground state's largest spin moment from 0.63 to 0.40 μB."]}, "run_times": {"this_property": ["Our DFT code, r²SCAN single point, 78 runs (spin-polarised): from 61 s (58 atoms, 4×4×4 k-mesh) to 5.4 min (58 atoms, 108 k-points) on 16 vCPUs (AMD EPYC), summing to 4.2 h.", "phonopy, phonon spectrum and thermal properties from given force constants (29 atoms): 3 s on 4 vCPUs (AMD EPYC).", "phonopy, phonon density of states from given force constants (29 atoms): 2 s on 4 vCPUs (AMD EPYC).", "Together these used 67 vCPU-hours."]}}